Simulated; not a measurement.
{"formula": "Mg2Sn2As3P", "space_group": "C2", "property": "spin–orbit splittings at the band edges", "method": {"name": "r²SCAN with spin–orbit coupling", "program": "dft", "known_error": "In our tests on 11 semiconductors with no atom heavier than tellurium, r²SCAN's split-off energies were typically 5% under the measured ones (in Carrier and Wei, arXiv:cond-mat/0403409), while its gaps are usually too narrow, and its spin splittings have had only one test against measurement (Sakano et al., arXiv:1205.3005)."}, "notes": ["The bands, and so the gap, were made self-consistent with spin–orbit coupling, with no atom moved.", "The remaining notes are on the crystal's structure and ground state.", "The gap in r²SCAN+rVV10 is typically 20 to 30% too narrow, by our tests."], "values": {"r²SCAN_gap_without_the_coupling_eV": 1.21, "r²SCAN_gap_with_the_coupling_eV": 1.16, "valence_top_at": "Γ", "conduction_bottom_at": "Γ", "valence_split_off_energy_eV": 0.25, "valence_spin_splitting_meV": 1, "valence_spin_splitting_coefficient_α_eV_Å": 0.16, "conduction_spin_splitting_meV": 1, "conduction_spin_splitting_coefficient_α_eV_Å": 0.16}, "structure": {"cell": {"a": 13.185, "b": 6.045, "c": 6.005, "beta": 116.86}, "sites": [["Mg", "4c", 0.121, 0, 0.863], ["Sn", "4c", 0.1242, 0.5104, 0.3778], ["As", "2a", 0, 0.2578, 0], ["As", "4c", 0.2502, 0.2578, 0.7532], ["P", "2b", 0, 0.7495, 0.5]], "relaxed_in": "r²SCAN+rVV10", "starting_structure": "a calculated one from the Open Quantum Materials Database"}, "ground_state": {"method": "r²SCAN+rVV10", "program": "dft", "energy_above_hull_meV_per_atom": 2, "magnetic_order": "none"}, "notes_on_the_results": {"notes": ["Without the coupling, the valence edge at Γ has three levels within 115 meV. With it, the second pair of levels there lies 86 meV lower than the first, and the third 304 meV lower. That fits one threefold level which the crystal field has split, with a split-off energy of 246 meV, though the levels' orbitals weren't examined.", "Without the coupling, the conduction edge isn't a threefold level that lies clear of the other bands, so it gets no split-off energy.", "Spins at the valence edge: the band's two branches lie 1.5 meV apart. The edge lies 0.005 Å⁻¹ from Γ, where time reversal makes them meet, and under 1 meV higher than the band there. Near Γ they part by 2αk, with a linear coefficient α of 0.16 eV Å roughly along [2 0 3], 0.09 along [0 1 0], and 0.05 at right angles to both. The spins mix Rashba's pattern with a radial one. Their component along any one axis makes up at most 73% of their squared length, with each direction of k weighted by its splitting squared.", "Spins at the conduction edge: the band's two branches lie within 1 meV of each other. Near Γ they part by 2αk, with a linear coefficient α of 0.16 eV Å along [1 0 0], 0.11 roughly along [1 0 3], and 0.05 at right angles to both. The spins circle round the point at right angles to k, in Rashba's pattern. Their component along any one axis makes up at most 63% of their squared length, with each direction of k weighted by its splitting squared."]}, "run_times": {"this_property": ["r²SCAN single point, 2 runs (8 atoms): 6 s (50 k-points) and 24 s (200 k-points) on 4 vCPUs (AMD EPYC).", "r²SCAN single point with band energies, 2 runs (8 atoms, 50 k-points): 7 s (bands at 5 k-points) and 24 s (bands at 106 k-points) on 4 vCPUs (AMD EPYC).", "r²SCAN+SOC single point with band energies (8 atoms, 50 k-points, with a search for the band edges): 69 s on 16 vCPUs (AMD EPYC).", "Together these used 22 vCPU-minutes."]}}